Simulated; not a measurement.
{"formula": "BaRuO3", "space_group": "Pm-3m", "property": "band gap", "method": {"name": "HSE06, without phonons or spin–orbit coupling", "program": "dft", "known_error": "In our tests HSE06 left no gap in two magnets that are measured to have one of about 1 eV or more."}, "notes": ["The calculation keeps the crystal's symmetry, so it could miss a gap that needs orbitals or charges to order, or atoms to pair.", "Spin–orbit coupling, which is left out, can open a gap in a partly filled 4d or 5d shell.", "The remaining notes are on the crystal's structure and ground state.", "Without a U, r²SCAN can turn an insulating oxide or halide with moments into a metal.", "r²SCAN can give a metal moments that are too large, or that the real one lacks, and can choose the wrong order."], "caution": "The crystal's structure or ground state is in some doubt; see the notes after the results.", "structure": {"cell": {"a": 4.02}, "sites": [["Ba", "1a", 0, 0, 0], ["Ru", "1b", 0.5, 0.5, 0.5], ["O", "3c", 0, 0.5, 0.5]], "relaxed_in": "r²SCAN", "starting_structure": "a calculated one from the Open Quantum Materials Database"}, "values": {"band_gap_eV": 0.0}, "ground_state": {"method": "r²SCAN", "program": "dft", "energy_above_hull_meV_per_atom": 32, "band_gap_eV": 0.0, "magnetic_order": "ferromagnetic"}, "notes_on_the_results": {"notes": ["It isn't counted as a half-metal in HSE06: the majority spin has a gap of 0.79 eV, but the Fermi level lies at or beyond its upper edge.", "The remaining notes are on the crystal's structure and ground state.", "The crystal's relaxation began in space group Pnma with 20 atoms in the primitive cell, and ended within 0.03 Å of the higher symmetry of space group Pm-3m.", "The crystal lies 32 meV per atom above another structure of this formula, one from the Materials Project in space group P6_3/mmc.", "The ground state leaves out spin–orbit coupling, which is strong on Ru, and can change or remove the moments, and with them the order and any gap."]}, "run_times": {"this_property": ["HSE06 single point with band energies, 2 runs (5 atoms, 250 k-points, bands at 5 k-points, spin-polarised): 21 to 33 s each on 16 vCPUs (AMD EPYC).", "PBEsol+U single point, 2 runs (5 atoms, 36 k-points, spin-polarised): 3 to 4 s each on 4 vCPUs (AMD EPYC).", "PBEsol+U search for the lowest filling of the orbitals (5 atoms, 36 k-points, spin-polarised, light settings): 22 s on 4 vCPUs (AMD EPYC).", "PBEsol+U single point, 2 runs (5 atoms, 36 k-points, spin-polarised): 7 s each on 4 vCPUs (AMD EPYC).", "Together these used 17 vCPU-minutes."]}}